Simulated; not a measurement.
{"formula": "TlMgAlCl6", "space_group": "P312", "property": "relaxed structure and formation energy", "method": {"name": "r²SCAN+rVV10", "program": "our DFT code"}, "notes": ["A learned potential took the relaxation's first steps, and DFT finished it. No distortion of lower symmetry was looked for, except any that an order of spins or orbitals brings, so the crystal may be unstable against one.", "The values with spin–orbit coupling rest on a further run, with no atom moved. All the others leave it out. In our tests on six compounds, our DFT code and VASP differed by 0.01 eV per atom on average in the coupling's effect on the formation energy.", "The hull is built from a list of measured and predicted phases of these elements, in the same method. Most of those were relaxed by a learned potential and then loosely by DFT, which in a few left the potential's cell as it was.", "Without spin–orbit coupling, which lowers free atoms of Tl, Pb, Bi and Po, the cohesive energy is too high.", "The formation energy is relative to hcp Tl, hcp Mg, fcc Al and Cl₂ molecules.", "Our list of phases has no other structure of this formula, so none was compared.", "Without spin–orbit coupling, the gap in r²SCAN+rVV10 of a halide of Tl or Pb is typically about 10% too narrow.", "With spin–orbit coupling a gap in r²SCAN+rVV10 is usually too narrow, so it needn't be nearer the real one than the gap without."], "structure": {"cell": {"a": 6.27, "c": 7.025}, "sites": [["Tl", "1a", 0, 0, 0], ["Mg", "1d", "1/3", "2/3", 0.5], ["Al", "1f", "2/3", "1/3", 0.5], ["Cl", "6l", 0.3773, 0.0186, 0.6931]], "relaxed_in": "r²SCAN+rVV10", "before_relaxation": {"source": "a calculated one from the Alexandria database", "space_group": "P312", "cell": {"a": 6.379, "c": 7.181}, "sites": [["Tl", "1a", 0, 0, 0], ["Mg", "1d", "1/3", "2/3", 0.5], ["Al", "1f", "2/3", "1/3", 0.5], ["Cl", "6l", 0.3806, 0.0197, 0.6899]]}}, "values": {"formation_energy_eV_per_atom": -1.827, "energy_above_hull_meV_per_atom": 53, "cohesive_energy_eV_per_atom": 3.58, "band_gap_eV": 4.83, "gap_is_direct": false, "least_direct_gap_eV": 4.85, "density_g_per_cm3": 3.25, "volume_Å3_per_atom": 26.57, "magnetic_order": "none", "formation_energy_with_spin_orbit_eV_per_atom": -1.806, "band_gap_with_spin_orbit_eV": 4.32, "least_direct_gap_with_spin_orbit_eV": 4.32, "dimensions_of_bonding": 3, "is_polar": false, "nearest_neighbours_Å": {"Al–Cl": 2.33, "Mg–Cl": 2.49, "Tl–Cl": 3.16}, "neighbours": {"Tl": "6 Cl at 3.16 Å [TlCl₆ octahedron, angles 79 to 104°]", "Mg": "6 Cl at 2.49 Å [MgCl₆ octahedron, angles 79 to 95°]", "Al": "6 Cl at 2.33 Å [AlCl₆ octahedron, angles 86 to 95°]", "Cl": "1 Al at 2.33 Å, 1 Mg at 2.49 Å and 1 Tl at 3.16 Å"}, "shortest_distances_of_other_pairs_Å": {"Mg–Al": 3.62}, "lowest_mixture_of_other_formulas": [{"formula": "TlAlCl4", "space_group": "P2_1/c", "share_of_atoms": 0.667, "formation_energy_eV_per_atom": -1.705, "structure_is_by_analogy": true}, {"formula": "MgCl2", "space_group": "R-3m", "share_of_atoms": 0.333, "formation_energy_eV_per_atom": -2.229, "structure_is_from": "the Materials Project"}], "energy_above_that_mixture_meV_per_atom": 53}, "notes_on_the_results": {"notes": ["Through its 6 Cl, Tl shares corners with 6 Mg and 6 Al. Through its 6 Cl, Mg shares edges with 3 Al, and corners with 6 Tl. Through its 6 Cl, Al shares edges with 3 Mg, and corners with 6 Tl.", "No moments survive from a start with parallel spins.", "The band gap is indirect, from a point near k = (0.67, −0.33, 0.17) to a point near k = (0.64, −0.32, 0.28). At their nearest, the two edges' k-points lie 0.11 Å⁻¹ apart. The least direct gap lies at a point near k = (0.67, −0.33, 0.22). Here k is in the reciprocal axes of the conventional cell."], "on_the_method": {"known_error": "On compounds with a large volume per atom in our tests, it missed measured formation enthalpies by 0.06 eV per atom and volumes by 1.7% on average. Its competing phases and elements may have used any of our builds. Put on one zero, their energies agreed within 0.13 meV per atom in nine of ten, but about one magnetic run in fifty ended in another state."}}, "run_times": {"relaxation_and_ground_state": ["The learned potential PET-MAD, first guess at the structure, which DFT may not use (9 atoms): 26 s on 4 vCPUs (Intel Xeon).", "Our DFT code, r²SCAN+rVV10 single point, 2 runs (9 atoms): 9 s (48 k-points) and 27 s (4×4×4 k-mesh, spin-polarised) on 4 vCPUs (Intel Xeon).", "Our DFT code, r²SCAN+rVV10 relaxation (9 atoms, 4×4×4 k-mesh, 7 steps): 25 s on 4 vCPUs (Intel Xeon).", "Our DFT code, r²SCAN+rVV10 relaxation (9 atoms, 192 k-points, 2 steps): 9 s on 16 vCPUs (Intel Xeon).", "Our DFT code, r²SCAN+rVV10 single point with band energies, 3 runs (9 atoms, 4×4×4 k-mesh): from 18 s (bands at 39 k-points) to 23 s (bands at 55 k-points) on 4 vCPUs (Intel Xeon), summing to 62 s.", "Our DFT code, r²SCAN+rVV10+SOC single point with band energies, 2 runs (9 atoms, 48 k-points): 8 s (bands at 11 k-points) and 11 s (with a search for the band edges over many further k-points) on 16 vCPUs (Intel Xeon).", "Together these used 17 vCPU-minutes."]}}